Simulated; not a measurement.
{"formula": "C26H24CoN10O4S4", "space_group": "P-1", "property": "band gap", "method": {"name": "HSE06, without phonons or spin–orbit coupling", "program": "dft", "known_error": "In our tests on 44 magnetic insulators of 3d metals, HSE06 missed the measured gap, mostly an edge of absorption, by 0.7 eV on average, and was usually too wide."}, "notes": ["The least direct gap is taken within one spin.", "HSE06's band edges were sought on its k-mesh, at points where the ground state's bands lie at or near their edges, and where its own levels pointed to a narrower gap. So a place that symmetry doesn't fix is usually taken from those bands, and is only rough.", "Coordinates of k are in the reciprocal axes of the conventional cell.", "The remaining notes are on the crystal's structure and ground state.", "r²SCAN+rVV10 can choose the wrong magnetic order, or give one to a crystal that really has none."], "caution": "The crystal's structure or ground state is in some doubt; see the notes after the results.", "values": {"band_gap_eV": 2.14, "gap_type": "between opposite spins", "valence_top_at": "zone-boundary point k = (0.5, −0.5, 0.5)", "conduction_bottom_at": "near k = (0.22, 0.29, −0.76)", "least_direct_gap_eV": 2.19, "least_direct_gap_at": "near k = (0.29, 0.27, −0.78)"}, "structure": {"cell": {"a": 6.898, "b": 8.114, "c": 14.703, "alpha": 107.14, "beta": 92.63, "gamma": 112.62}, "sites": [["Co", "1a", 0, 0, 0], ["C", "2i", 0.0412, 0.9295, 0.1909], ["C", "2i", 0.0144, 0.116, 0.7276], ["C", "2i", 0.0828, 0.658, 0.6373], ["C", "2i", 0.2084, 0.704, 0.5699], ["C", "2i", 0.2322, 0.7295, 0.9794], ["C", "2i", 0.2216, 0.1507, 0.7101], ["C", "2i", 0.291, 0.0875, 0.8545], ["C", "2i", 0.2861, 0.1939, 0.6241], ["C", "2i", 0.3509, 0.6425, 0.7271], ["C", "2i", 0.3623, 0.1379, 0.7761], ["C", "2i", 0.4154, 0.7145, 0.5815], ["C", "2i", 0.4504, 0.2511, 0.4905], ["C", "2i", 0.4887, 0.6872, 0.6638], ["O", "2i", 0.1616, 0.5357, 0.1899], ["O", "2i", 0.2533, 0.2475, 0.0932], ["N", "2i", 0.093, 0.0547, 0.8715], ["N", "2i", 0.1497, 0.6247, 0.7138], ["N", "2i", 0.1631, 0.2101, 0.5593], ["N", "2i", 0.1945, 0.8633, 0.9925], ["N", "2i", 0.2558, 0.2429, 0.4843], ["H", "2i", 0.0792, 0.3533, 0.372], ["H", "2i", 0.0996, 0.8746, 0.3213], ["H", "2i", 0.0406, 0.4763, 0.221], ["H", "2i", 0.0956, 0.5562, 0.1372], ["H", "2i", 0.1415, 0.7281, 0.5094], ["H", "2i", 0.199, 0.9555, 0.1736], ["H", "2i", 0.2176, 0.355, 0.1269], ["H", "2i", 0.3817, 0.3026, 0.0675], ["H", "2i", 0.3937, 0.0705, 0.9056], ["H", "2i", 0.4022, 0.6177, 0.7908], ["H", "2i", 0.3506, 0.3018, 0.3223], ["H", "2i", 0.5269, 0.1697, 0.7681], ["S", "2i", 0.2827, 0.544, 0.9623], ["S", "2i", 0.4656, 0.7781, 0.4052]], "relaxed_in": "r²SCAN+rVV10", "starting_structure": "a measured one from the Crystallography Open Database"}, "ground_state": {"method": "r²SCAN+rVV10", "program": "dft", "energy_above_hull_meV_per_atom": 237, "band_gap_eV": 0.84, "magnetic_order": "ferromagnetic", "kind_of_order_is_decided_in_this_method": false}, "notes_on_the_results": {"notes": ["The valence top is in the minority spin, and the conduction bottom in the other.", "The remaining notes are on the crystal's structure and ground state.", "Its volume ends 7% smaller than in the measured structure from which it began. The calculation leaves out thermal and zero-point expansion.", "The magnetic order is undecided, since the lowest states are too close to rank with confidence.", "With one of its ions in another spin state, the crystal lies lower than in the state to which the values belong."]}, "run_times": {"this_property": ["HSE06 single point with band energies (69 atoms, 12 k-points, bands at 8 k-points, spin-polarised): 4.1 min on 32 vCPUs (Intel Xeon)."]}}